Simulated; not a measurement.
{"subject": "Diffusion of one Co adatom at a close-packed step of Fe(110)", "series": ["Adatoms at a close-packed step of Fe(110), in which the adatom changes", "Co adatoms at a close-packed step of metals' bcc (110) faces, in which the substrate's metal changes"], "substrate": "The cell has Fe₈₀ and one adatom, in 9.91 × 10.70 Å at 90°, and is 24.0 Å high. It was cut from the bcc crystal (a = 2.861 Å in RPBE), with close-packed rows along x, and its lowest 40 atoms are held. The slab is the vicinal (5 4 1) face, whose straight steps have no kinks and lie only four or five rows apart. In RPBE the slab's moments of over 0.3 μB are all parallel. The clean slab was relaxed in each semilocal method, also from one random shake, which found nothing lower by over 0.02 eV. No other reconstruction was tried, whatever the real face does.", "method": {"RPBE": "Plane-wave PAW in the DFT code, with a cutoff of 420 eV (the middle of a smooth one), 3 × 3 k-points centred on Γ, Gaussian smearing of 0.15 eV extrapolated to zero, and a dipole correction. Spin is collinear, with a free moment. Each site and saddle is converged to 0.03 eV/Å on DFT's own forces, and each saddle's DFT curvature along its path is negative or nearly zero, unless a doubt says otherwise. Forces had an SCF tolerance of 1e-6 eV an atom, which is looser than the default. Each energy had the default, and the program's search for lower electronic states. In a magnetic slab that search keeps the order of the slab's moments.", "r²SCAN+rVV10": "Converged in the same way at its own lattice constant (-0.2%), with a cutoff of 510 eV. Its points began at RPBE's, and it had no search of its own for other sites or paths.", "search": "The learned potential PET-OMat-S v1.0.0, corrected to this case's 43 RPBE points, proposed the structures. From 20 unlike places it found 4 sites and traced 5 paths between sites, and 2 exchanges with one surface atom, of which DFT followed the lowest if it came within about 0.6 eV of the hops. Every energy here is DFT's, but which sites a saddle joins, and the stability of each point in other directions, rest on that corrected potential.", "left_out": "The energies have no zero-point or thermal part, and no spin–orbit coupling. The cell is neutral, and the surface has no defects but those named."}, "known_errors": ["Against 5 measured barriers along steps, r²SCAN+rVV10's median error is 35% (0.27 eV), and against 10 measured Ehrlich–Schwoebel barriers it is 0.15 eV (120% of their mean size), with 0.68 eV the worst. PBEsol's are 39% and 136%, and RPBE's 30% and 98%. Always guessing the median measured value would err by 18% and 0.05 eV (44%), so both miss our marks. It was noticed afterwards that one measured descent probably counts from a trap at the step's brink. Counted so, r²SCAN+rVV10's median error falls to 0.10 eV (85%), which still misses. Real steps have kinks, at which descent can be easier. On flat faces, mostly of metals, r²SCAN+rVV10's barriers have a median error of 26% against 87 measurements, which misses our mark of 20%.", "Against 26 measured adsorption energies of metal atoms, nearly all on metals, r²SCAN+rVV10's median error is 26% (0.53 eV; always guessing the measured median gives 15%), and it binds too strongly in 21. That misses our mark of 10%.", "A harder search from other starts, begun on another potential, was made for 7 random cases of this sort (1 slower one had not ended, and may do worse). It changed none of 27 barriers by over 0.03 eV, and 1 more had a value in only one of the searches. Rearranged structures are only met by chance, and it met one over 0.1 eV below the usual search's lowest in none of those cases.", "In 4 random cases at steps, one more layer with a finer k-mesh and more vacuum changed barriers by a mean of 0.02 eV (4% of their mean size) and at most 0.05 eV, and adsorption energies by a mean of 0.01 eV (1% or less of their mean size) and at most 0.01 eV. It changed one case's Ehrlich–Schwoebel barriers by more, from +0.09 to -0.06 eV by a hop, and from -0.07 to -0.16 by exchange. Wider terraces weren't tried. "], "meanings": "An adsorption energy is from the clean slab and the free atom, and is negative where the atom binds. The terrace's hop runs along the step, between the first and second rows behind the edge's own. A barrier for descending counts from the lowest site at the brink, or from the terrace's if the brink has none. An Ehrlich–Schwoebel barrier is the descent's saddle less that of the terrace's hop. In an exchange the adatom takes the place of an atom of the edge, and pushes it out to the step's foot. Exchange on the terrace and along the foot isn't covered, though on some (100) faces it is the terrace's easier move.", "energies_eV": {"barrier for hopping on the terrace": {"RPBE": 0.283, "r²SCAN+rVV10": 0.331}, "barrier for hopping along the step's foot": {"RPBE": 0.315, "r²SCAN+rVV10": 0.353}, "barrier for descending by a hop": {"RPBE": 1.185, "r²SCAN+rVV10": 1.357}, "Ehrlich–Schwoebel barrier, by a hop": {"RPBE": 1.114, "r²SCAN+rVV10": 1.4}, "barrier for descending by exchange": {"RPBE": 0.278, "r²SCAN+rVV10": 0.222}, "Ehrlich–Schwoebel barrier, by exchange": {"RPBE": 0.206, "r²SCAN+rVV10": 0.264}, "energy at the step's foot, from the terrace": {"RPBE": -0.416, "r²SCAN+rVV10": -0.386}, "adsorption energy at the step's foot": {"RPBE": -4.317, "r²SCAN+rVV10": -4.953}}, "rates_per_second": {"about": "At 25, 100, 250 and 400 °C, for crossing one copy of that saddle from the site that its barrier counts from, by transition-state theory with no tunnelling or recrossing. Every method takes RPBE's prefactors, which treat the adatom alone, on a held slab, as a quantum harmonic oscillator. The prefactors haven't been checked against measurements, and an error of 0.1 eV in a barrier changes a rate 49-fold at 25 °C and 5.6-fold at 400 °C.", "hopping on the terrace": {"prefactor": "2.3e12, 2.3e12, 2.3e12, 2.3e12 (from vibrations of 2.1, 4.3 and 6.6 THz at the site, and 4.0 and 6.8 THz across the saddle)", "RPBE": "3.7e7, 3.4e8, 4.3e9, 1.7e10", "r²SCAN+rVV10": "5.8e6, 7.7e7, 1.5e9, 7.5e9"}, "hopping along the step's foot": {"prefactor": "2.8e12, 2.8e12, 2.8e12, 2.8e12 (from vibrations of 2.9, 4.2 and 6.2 THz at the site, and 4.3 and 6.2 THz across the saddle)", "RPBE": "1.3e7, 1.6e8, 2.6e9, 1.2e10", "r²SCAN+rVV10": "3.0e6, 4.8e7, 1.1e9, 6.3e9"}, "descending by a hop": {"prefactor": "3.3e12, 3.3e12, 3.3e12, 3.3e12 (from vibrations of 2.1, 4.3 and 6.6 THz at the site, and 3.2 and 5.9 THz across the saddle)", "RPBE": "3.1e-8, 3.3e-4, 1.3e1, 4.4e3", "r²SCAN+rVV10": "3.8e-11, 1.5e-6, 2.8e-1, 2.3e2"}, "descending by exchange": {"prefactor": "2.3e12, 2.3e12, 2.3e12, 2.3e12 (assumed to be that for hopping on the terrace, so these rates may be tenfold off or more)", "RPBE": "4.5e7, 4.0e8, 4.7e9, 1.9e10", "r²SCAN+rVV10": "4.0e8, 2.3e9, 1.6e10, 4.9e10"}}, "sites_and_saddles_in_RPBE": {"terrace site": {"nearest_neighbours_A": "2 Fe at 2.28, 1 Fe at 2.53, 1 Fe at 2.57", "distance_beyond_the_edge's_row_A": -3.51, "height_over_the_edge's_row_A": 1.72, "most_displaced_atom_of_the_slab": "Fe, by 0.09 Å", "adatom's_Bader_charge_e": -0.12, "adatom's_Hirshfeld_moment_muB_along_the_top_layer's": 2.06, "change_in_the_work_function_eV": -0.22, "atoms_around_the_adatom_A": "Co 0.00 0.00 0.00; Fe 0.87 0.84 -1.93; Fe -0.82 -1.55 -1.46; Fe -1.61 0.81 -1.77; Fe 1.65 -1.45 -1.34; Fe 0.01 -0.69 -3.66; Fe 0.00 3.14 -2.20; Fe -3.27 -1.47 -1.38; Fe 3.32 0.81 -1.82; Fe 0.15 -3.78 -1.00"}, "saddle on the terrace": {"energy_over_the_terrace_site_eV": 0.283, "nearest_neighbours_A": "1 Fe at 2.24, 1 Fe at 2.25", "distance_beyond_the_edge's_row_A": -3.49, "height_over_the_edge's_row_A": 1.78, "most_displaced_atom_of_the_slab": "Fe, by 0.13 Å", "adatom's_Bader_charge_e": -0.08, "adatom's_Hirshfeld_moment_muB_along_the_top_layer's": 2.1, "change_in_the_work_function_eV": -0.24, "adatom's_rough_share_of_the_motion_along_the_path": 0.97, "atoms_around_the_adatom_A": "Co 0.00 0.00 0.00; Fe -0.46 0.86 -2.01; Fe 0.49 -1.56 -1.54; Fe -1.96 -1.42 -1.39; Fe 1.99 0.79 -1.81; Fe -2.91 0.84 -1.89; Fe 2.93 -1.49 -1.43; Fe 1.24 -0.67 -3.71; Fe -1.25 -0.69 -3.72; Fe -1.07 -3.74 -1.10; Fe 1.22 3.12 -2.28; Fe -1.26 3.18 -2.28; Fe 1.41 -3.81 -1.06"}, "site at the brink": {"energy_over_the_terrace_site_eV": 0.211, "nearest_neighbours_A": "1 Fe at 2.26, 1 Fe at 2.28, 1 Fe at 2.54, 1 Fe at 2.58", "distance_beyond_the_edge's_row_A": -1.16, "height_over_the_edge's_row_A": 1.69, "most_displaced_atom_of_the_slab": "Fe, by 0.12 Å", "adatom's_Bader_charge_e": -0.15, "adatom's_Hirshfeld_moment_muB_along_the_top_layer's": 2.05, "change_in_the_work_function_eV": -0.16, "atoms_around_the_adatom_A": "Co 0.00 0.00 0.00; Fe 0.82 0.86 -1.92; Fe -0.79 -1.55 -1.48; Fe -1.66 0.81 -1.74; Fe 1.68 -1.40 -1.38; Fe -0.05 -0.69 -3.64; Fe 3.27 0.82 -1.79; Fe -3.25 -1.43 -1.42; Fe -0.08 3.14 -2.24"}, "saddle of the descent by a hop": {"energy_over_the_terrace_site_eV": 1.396, "nearest_neighbours_A": "1 Fe at 2.23, 1 Fe at 2.28", "distance_beyond_the_edge's_row_A": 0.86, "height_over_the_edge's_row_A": 1.6, "most_displaced_atom_of_the_slab": "Fe, by 0.08 Å", "adatom's_Bader_charge_e": -0.04, "adatom's_Hirshfeld_moment_muB_along_the_top_layer's": 2.2, "change_in_the_work_function_eV": -0.18, "adatom's_rough_share_of_the_motion_along_the_path": 0.86, "atoms_around_the_adatom_A": "Co 0.00 0.00 0.00; Fe -1.20 0.59 -1.79; Fe 1.33 0.56 -1.76; Fe 0.30 -0.99 -3.38; Fe 0.38 2.84 -2.08; Fe -3.64 0.54 -1.70; Fe -2.11 2.86 -2.10; Fe -0.42 1.34 -3.92; Fe -2.19 -0.99 -3.42; Fe 3.79 0.53 -1.71"}, "saddle of the descent by exchange": {"energy_over_the_terrace_site_eV": 0.489, "nearest_neighbours_A": "1 Fe at 2.29, 1 Fe at 2.34, 1 Fe at 2.38, 1 Fe at 2.48", "distance_beyond_the_edge's_row_A": -0.87, "height_over_the_edge's_row_A": 1.35, "most_displaced_atom_of_the_slab": "Fe, by 0.94 Å, with its neighbours 1 Co at 2.29, 1 Fe at 2.34, 1 Fe at 2.49, 1 Fe at 2.56, 1 Fe at 2.59 Å", "adatom's_Bader_charge_e": -0.2, "adatom's_Hirshfeld_moment_muB_along_the_top_layer's": 2.08, "change_in_the_work_function_eV": -0.11, "adatom's_rough_share_of_the_motion_along_the_path": 0.31, "atoms_around_the_adatom_A": "Co 0.00 0.00 0.00; Fe -0.48 -2.02 -0.96; Fe 1.13 1.28 -1.60; Fe -1.39 1.12 -1.57; Fe 1.92 -1.07 -1.15; Fe -2.85 -1.06 -1.17; Fe 0.18 -0.37 -3.23; Fe 0.99 -2.66 -2.87; Fe 0.19 3.51 -1.98; Fe 3.56 1.16 -1.52; Fe -2.29 -0.33 -3.38"}, "site at the step's foot": {"energy_over_the_terrace_site_eV": -0.416, "nearest_neighbours_A": "1 Fe at 2.27, 1 Fe at 2.43, 1 Fe at 2.48, 1 Fe at 2.57, 1 Fe at 2.70", "distance_beyond_the_edge's_row_A": 2.26, "height_over_the_edge's_row_A": -0.17, "most_displaced_atom_of_the_slab": "Fe, by 0.11 Å", "adatom's_Bader_charge_e": -0.14, "adatom's_Hirshfeld_moment_muB_along_the_top_layer's": 2.06, "change_in_the_work_function_eV": -0.04, "atoms_around_the_adatom_A": "Co 0.00 0.00 0.00; Fe 0.63 0.76 -2.04; Fe -1.03 -1.58 -1.53; Fe -0.90 2.30 -0.24; Fe 1.45 -1.54 -1.46; Fe 1.55 2.20 -0.26; Fe -1.87 0.71 -1.88; Fe 3.08 0.72 -1.93; Fe -0.20 -0.79 -3.76; Fe -0.18 3.05 -2.43; Fe -0.17 -3.84 -1.05; Fe -3.38 2.25 -0.25; Fe -3.49 -1.54 -1.46"}, "saddle along the step's foot": {"energy_over_the_terrace_site_eV": -0.101, "nearest_neighbours_A": "1 Fe at 2.26, 1 Fe at 2.33, 1 Fe at 2.41", "distance_beyond_the_edge's_row_A": 2.26, "height_over_the_edge's_row_A": -0.13, "most_displaced_atom_of_the_slab": "Fe, by 0.12 Å", "adatom's_Bader_charge_e": -0.12, "adatom's_Hirshfeld_moment_muB_along_the_top_layer's": 2.08, "change_in_the_work_function_eV": -0.05, "adatom's_rough_share_of_the_motion_along_the_path": 0.92, "atoms_around_the_adatom_A": "Co 0.00 0.00 0.00; Fe -0.54 0.75 -2.06; Fe 0.39 -1.63 -1.62; Fe 0.50 2.34 -0.26; Fe 1.93 0.69 -1.90; Fe -2.07 -1.53 -1.48; Fe -1.95 2.22 -0.28; Fe 2.85 -1.58 -1.49; Fe -3.00 0.72 -1.98; Fe 2.97 2.26 -0.27; Fe 1.19 -0.78 -3.79; Fe -1.30 -0.81 -3.79; Fe 1.21 3.02 -2.47; Fe -1.27 3.05 -2.47; Fe -1.25 -3.84 -1.12"}}, "clean_surface": {"work_function_eV": {"RPBE": 4.31, "r²SCAN+rVV10": 4.61}, "largest_Hirshfeld_moment_of_an_atom_muB": {"RPBE": 3.01, "r²SCAN+rVV10": 3.13}}, "free_atom": {"moment_muB": {"RPBE": 3.0, "r²SCAN+rVV10": 3.0}}, "run_times": ["r²SCAN+rVV10 relaxation of a bulk metal in the DFT code (1 atoms): 10 s on 8 vCPUs (AMD EPYC).", "r²SCAN+rVV10 relaxation of a clean slab (80 atoms): 50 s on one H100.", "RPBE relaxation of a bulk metal in the DFT code (1 atoms): 7 s on 8 vCPUs (AMD EPYC).", "RPBE relaxation of a clean slab, 2 runs (80 atoms): 13 to 34 s each on one H100.", "search for sites and paths on the learned potential PET-OMat-S v1.0.0 (81 atoms): 222 s on 8 vCPUs (AMD EPYC).", "RPBE single points that steer the search in the DFT code, 7 runs (81 atoms): 12 to 23 s each on one H100.", "search for sites and paths on the learned potential PET-OMat-S v1.0.0, corrected to the DFT points so far, 4 runs (81 atoms): 215 to 370 s each on 8 vCPUs (AMD EPYC, Intel Xeon).", "RPBE points that settle a minimum, and its search for lower states, in the DFT code, 3 runs (81 atoms): 26 to 55 s each on one H100.", "RPBE points that settle a saddle, and its search for lower states, in the DFT code, 6 runs (81 atoms): 33 to 60 s each on one H100.", "RPBE single point of a clean slab, with the search for lower states, in the DFT code (80 atoms): 22 s on one H100.", "RPBE states of a free atom in the DFT code (1 atoms): 30 s on 8 vCPUs (AMD EPYC).", "RPBE single points for the adatom's vibrations in the DFT code, 6 runs (81 atoms): 28 to 48 s each on one H100.", "r²SCAN+rVV10 single point of a clean slab, with the search for lower states, in the DFT code (80 atoms): 30 s on one H100.", "r²SCAN+rVV10 states of a free atom in the DFT code (1 atoms): 152 s on 8 vCPUs (AMD EPYC).", "r²SCAN+rVV10 points that settle a minimum, and its search for lower states, in the DFT code, 3 runs (81 atoms): 42 to 69 s each on one H100.", "r²SCAN+rVV10 points that settle a saddle, and its search for lower states, in the DFT code, 5 runs (81 atoms): 59 to 77 s each on one H100."]}